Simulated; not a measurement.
{"formula": "Nb5Ge3B", "space_group": "P6_3/mcm", "property": "relaxed structure and formation energy", "method": {"name": "r²SCAN", "program": "dft", "known_error": "On alloys and other crystals with few anions or none in our tests, it missed measured formation enthalpies by 0.05 eV per atom and volumes by 1.5% on average."}, "notes": ["A learned potential took the relaxation's first steps, and DFT finished it. No distortion of lower symmetry was looked for, except any that an order of spins or orbitals brings, so the crystal may be unstable against one.", "The hull is built from a list of measured and predicted phases of these elements, in the same method. Most of those were relaxed by a learned potential and then loosely by DFT, which in a few left the potential's cell as it was.", "In our tests the cohesive energies of 22 transition metals missed by 0.4 eV per atom on average, and a compound carries its elements' errors in proportion.", "The states at the Fermi level are averaged over about 0.1 eV.", "A label such as Nb1 counts that element's sites, in the structure's order.", "The formation energy is relative to bcc Nb, diamond Ge and α-rhombohedral B.", "Our list of phases has no other structure of this formula, so none was compared."], "structure": {"cell": {"a": 7.743, "c": 5.325}, "sites": [["Nb", "4d", "1/3", "2/3", 0], ["Nb", "6g", 0.2442, 0, 0.25], ["Ge", "6g", 0.5993, 0, 0.25], ["B", "2b", 0, 0, 0]], "relaxed_in": "r²SCAN", "before_relaxation": {"source": "a calculated one from the Materials Project", "space_group": "P6_3/mcm", "cell": {"a": 7.759, "c": 5.359}, "sites": [["Nb", "4d", "1/3", "2/3", 0], ["Nb", "6g", 0.2443, 0, 0.25], ["Ge", "6g", 0.5994, 0, 0.25], ["B", "2b", 0, 0, 0]]}}, "values": {"formation_energy_eV_per_atom": -0.632, "energy_above_hull_meV_per_atom": 0, "cohesive_energy_eV_per_atom": 6.19, "band_gap_eV": 0.0, "states_at_fermi_level_per_eV_per_atom": 0.49, "unenhanced_sommerfeld_coefficient_mJ_per_K2_per_mol_of_atoms": 1.14, "density_g_per_cm3": 8.33, "volume_Å3_per_atom": 15.36, "magnetic_order": "none", "dimensions_of_bonding": 3, "is_polar": false, "nearest_neighbours_Å": {"Nb–B": 2.31, "Nb–Nb": 2.66, "Nb–Ge": 2.71}, "neighbours": {"Nb1": "8 Nb (2 at 2.66 and 6 at 3.27 Å) and 6 Ge at 2.71 Å", "Nb2": "2 B at 2.31 Å (70° apart), 5 Ge (2 at 2.71, 1 at 2.75 and 2 at 2.93 Å) and 10 Nb at 3.27 Å", "Ge": "9 Nb (6 at 2.71, 1 at 2.75 and 2 at 2.93 Å) and 2 Ge at 3.07 Å", "B": "6 Nb at 2.31 Å [BNb₆ octahedron]"}, "lowest_mixture_of_other_formulas": [{"formula": "Nb10Ge6B", "space_group": "P-31m", "share_of_atoms": 0.831, "formation_energy_eV_per_atom": -0.617, "structure_is_by_analogy": true}, {"formula": "Nb3B4", "space_group": "Immm", "share_of_atoms": 0.109, "formation_energy_eV_per_atom": -0.837, "structure_is_from": "the Materials Project"}, {"formula": "NbGe2", "space_group": "P6_222", "share_of_atoms": 0.06, "formation_energy_eV_per_atom": -0.329, "structure_is_from": "the Materials Project"}], "energy_above_that_mixture_meV_per_atom": -9}, "notes_on_the_results": {"notes": ["The relaxed crystal is itself among the listed phases, one from the Materials Project, and the Materials Project or the COD lists a sample in its space group.", "No lower state came from starting with parallel spins."]}, "run_times": {"relaxation_and_ground_state": ["r²SCAN single point, 4 runs (18 atoms): from 15 s (175 k-points, light settings) to 81 s (175 k-points, spin-polarised, light settings) on 4 vCPUs, summing to 2.7 min.", "r²SCAN single point (18 atoms, 490 k-points): 15 s on 16 vCPUs (AMD EPYC).", "r²SCAN relaxation (18 atoms, 175 k-points, 6 steps): 52 s on 16 vCPUs (Intel Xeon).", "r²SCAN single point with band energies (18 atoms, 200 k-points, bands at 104 k-points): 24 s on 16 vCPUs (AMD EPYC).", "Together these used 35 vCPU-minutes."]}}